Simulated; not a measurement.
{"formula": "CsCu2PuCl8", "space_group": "P-3m1", "property": "magnetic ground state among collinear orders", "method": {"name": "r²SCAN+rVV10", "program": "dft", "known_error": "On compounds of Ce, Yb and the actinides in our tests, it told rightly whether a magnet has a net moment or is an antiferromagnet in 29 of 41, and gave moments to 30 of 43 that have no magnetic order."}, "notes": ["The moments are spins alone, and a site's is that within a sphere whose radius is about 0.4 of its atom's shortest bond.", "A label such as Cl1 counts that element's sites, in the structure's order.", "The values with spin–orbit coupling rest on a further run, with no atom moved and the spins started along c. All the others leave it out. A small change in an actinide's spin doesn't show that the coupling matters little.", "The polarisation is averaged over about 0.1 eV.", "r²SCAN binds monovalent Cu in halides too weakly against divalent Cu and the metal, by 0.3 to 0.5 eV for each Cu atom in our tests against measurement. So it makes the real CuCl, CuBr and CuI unstable, and halides with less Cu too stable.", "A partly filled 5f shell has several states in r²SCAN, and a calculation can end in one that is up to 0.1 eV per atom above the lowest, with another gap and another ranking of the magnetic orders.", "The moments on plutonium are the spins alone, without the orbital moment, which opposes the spin and is usually as large or larger. The real moments on plutonium, and their order, may be quite different, or they may vanish. With five 5f electrons plutonium's real moment is about 1 μB at most, and with six it is zero, so a larger spin here doesn't mean a larger real moment.", "Without a U, r²SCAN+rVV10 can turn an insulating oxide or halide with moments into a metal.", "r²SCAN+rVV10 can give a metal moments that are too large, or that the real one lacks, and can choose the wrong order."], "caution": "Some of these results are doubtful; see the notes after them.", "values": {"magnetic_order": "ferrimagnetic", "kind_of_order_is_decided_in_this_method": false, "net_moment_μB_per_formula_unit": 3.0, "magnetisation_T": 0.092, "site_moments_μB": {"Cu": -0.39, "Pu": 4.04, "Cl1": -0.08, "Cl2": -0.04}, "spin_polarisation_at_fermi_level_percent": 100, "whole_band_gap_of_the_insulating_spin_eV": 2.07, "with_spin_orbit": {"sizes_of_spin_moments_μB": {"Cu": 0.37, "Pu": 3.82}, "net_spin_moment_μB_per_formula_unit": 2.86}, "without_it_on_the_same_k_points": {"sizes_of_spin_moments_μB": {"Cu": 0.39, "Pu": 4.04}, "net_spin_moment_μB_per_formula_unit": 3.0}, "list_of_orders": [{"order": "the ground state's order (spins opposed in all of the Cu–Pu pairs at 4.89 Å, none of the Cu–Cu pairs at 5.34 Å and none of the Pu–Pu pairs at 7.04 Å)", "energy_meV_per_magnetic_atom": 0}, {"order": "spins opposed in all of the Cu–Pu pairs at 4.89 Å, all of the Cu–Cu pairs at 5.34 Å and none of the Pu–Pu pairs at 7.04 Å", "energy_meV_per_magnetic_atom": 2.0}, {"order": "the ground state's order (spins opposed in all of the Cu–Pu pairs at 4.89 Å, none of the Cu–Cu pairs at 5.34 Å and none of the Pu–Pu pairs at 7.04 Å) with another filling of the orbitals", "energy_meV_per_magnetic_atom": 27}]}, "structure": {"cell": {"a": 6.949, "c": 9.064}, "sites": [["Cs", "1a", 0, 0, 0], ["Cu", "2d", "1/3", "2/3", 0.1906], ["Pu", "1b", 0, 0, 0.5], ["Cl", "2d", "1/3", "2/3", 0.9548], ["Cl", "6i", 0.1688, 0.8312, 0.3206]], "relaxed_in": "r²SCAN+rVV10", "starting_structure": "a calculated one from the Alexandria database"}, "ground_state": {"method": "r²SCAN+rVV10", "program": "dft", "energy_above_hull_meV_per_atom": 163}, "notes_on_the_results": {"notes": ["By their coarse meshes of k-points, the list's energies can be several meV off.", "The magnetic order is undecided, since the lowest states are too close to rank with confidence. One of them has opposed spins and no net moment, and the values are for another. The pairs that Cl bridges at over 140° are Cu–Cl–Pu at 4.89 Å (172°), all opposed.", "This is the lowest state found from nine collinear starts. The list's distances and energies, per Pu, are from rougher runs with fewer k-points, on the structure relaxed from parallel spins. Some spins of a parallel start turned over by themselves, so there is no relaxed parallel state to compare with. The list leaves out further states, from +28 up.", "The ground state's Fermi level lies about 0.1 eV below a gap of about 0.4 eV, with 1 hole between them for every 12 atoms. It is a half-metal, with its gap in the minority spin. r²SCAN puts the filled 5f levels of plutonium too high and the empty ones too low, which can close a gap, and then makes its magnetic order and spin polarisation unreliable.", "Spin–orbit coupling takes the ground state's density of states at the Fermi level from 0.72 to 0.87 per eV per atom. So large a change may come from a sharp peak, and is then unreliable."]}}